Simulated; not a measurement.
{"material": "amorphous SiO₂/largely crystalline HfO₂ with an oxide layer of 75% La and 25% Hg", "family": "dipole layers between amorphous silica and largely crystalline hafnia", "design": {"dopant": "La", "codopant": "Hg", "share": 25}, "added_cations_1e14_per_cm2": {"Hg": 1.81, "La": 5.44}, "method": "Learned potentials made this structure. NEP89 quenched the two films, and PET-MAD relaxed them, and then, with every mass set to 25 u, melted the middle of the stack at 5000 K, held it at 3200 K for 4.5 ps, cooled it to 1400 K in 9 ps and then to 100 K, and relaxed it. r²SCAN at 500 eV (PAW, Γ point, dipole correction) then relaxed it for up to 12 steps, towards 0.12 eV/Å. Atoms tagged 0 stayed where the potentials put them, and those tagged 2 moved as one body. The undoped stacks' and crystalline oxides' values were calculated beforehand in the DFT code, with the same PAW files. A threshold shift is the vacuum step of a blank, which is the same stack with a layer of HfO₂, less this stack's.", "check_against_measurements": "This method missed its check: for six elements, differences between mean shifts were 0.32 V off, where 0.25 was allowed and predicting no change gives 0.44. That supports a large change's direction, and not its size. The other quantities are unchecked. No measured shift was compared for Hg.", "limits": "There is no silicon channel, gate metal or fixed charge, and the layer was put at the interface by hand. The potentials have no explicit long-range electrostatics. PET-MAD's energies favour large dipoles more than r²SCAN's do, so it probably exaggerates differences between layers. The slab's free faces can set its gap. The melt's height is fixed by an assumed volume for each oxide, which the added thickness mostly repeats.", "note": "This is one small glass. Its step scatters from glass to glass by 0.6 to 1.2 V, depending on the layer, so only the mean of many is a prediction. A state's shares are as the DFT code divides it among the atoms, and another division would give other shares.", "zero_of_the_shifts": "The blank only adds HfO₂ to HfO₂, which should shift nothing, yet its vacuum step lies 0.26 ± 0.05 V from that of the stack with no layer, for an unknown cause. So the zero of these shifts is unsure by about that much, and those from the blank were mostly more negative than the measured ones.", "threshold_shift_of_all_cells_V": {"mean": -0.756, "standard_error": 0.068, "cells": 102, "mean_from_the_stack_with_no_layer": -0.483}, "r2SCAN": {"vacuum_step_hafnia_less_silica_eV": -0.702, "slab_gap_eV": 2.634, "highest_filled_state_shares": {"O": 0.86, "Si": 0.0, "Hf": 0.02, "Hg": 0.09, "La": 0.03}, "lowest_empty_state_shares": {"O": 0.49, "Si": 0.05, "Hf": 0.0, "Hg": 0.44, "La": 0.02}, "threshold_shift_V": -0.759, "largest_force_left_eV_per_angstrom": 0.091, "dopants": {"Hg": {"effective_coordination_number": 2.99, "oxygen_bond_angstrom": 2.165, "share_of_its_oxygens_on_Si": 0.67, "share_of_its_oxygens_on_Hf": 0.33}, "La": {"effective_coordination_number": 4.82, "oxygen_bond_angstrom": 2.375, "share_of_its_oxygens_on_Si": 0.29, "share_of_its_oxygens_on_Hf": 0.67}}, "Si_O_Si_bridges": 44, "oxygens_on_one_Si": 8, "O_O_bonds": 0}, "structure_from_the_learned_potentials": {"cell_angstrom": [10.5, 10.5, 30.0], "elements": "O Si O O O O O O O O O O O Si Si Si O O Si Si O O O O Si Si O Si Si O Si O Si O O O O Si O Si Si O O O Si O O O O O Si O O O O O O O Si O Si O Si O O Si Si Si Si O O O Hf O O Hf Hf O O O O O O O O O O O O Hf O O O Hf O Hf O O O O O O Hf O Hf O O Hf Hf Hf O O Hf O O O Hf Hf O O O O Hf O Hf Hf O Hf O Hf O Hf O O Hf Hf O O O Hf O O O Hf O O Hg O Hg O La La O La La O O O O O La O La", "tags": "0110011100010000110011011111000110010011100000101001011000011110001100111112112222211121222111121121222111221121222211221121212211222112221112121111111111111111111", "positions_angstrom": [[9.02, 7.674, 6.378], [8.234, 7.658, 12.585], [3.008, 7.502, 10.956], [6.569, 7.898, 8.988], [5.704, 0.952, 8.03], [7.236, 8.398, 13.552], [7.914, 6.066, 12.497], [2.863, 1.734, 9.968], [7.184, 9.766, 6.441], [5.627, 4.313, 5.812], [6.888, 3.154, 7.697], [1.31, 2.966, 11.696], [9.786, 10.264, 6.338], [10.114, 6.482, 6.716], [3.222, 9.884, 6.659], [6.782, 3.162, 6.069], [9.603, 0.81, 14.594], [4.143, 8.713, 16.807], [4.653, 4.762, 7.078], [9.652, 3.538, 6.353], [5.51, 5.817, 10.593], [0.419, 5.141, 12.678], [3.261, 10.345, 8.211], [5.899, 2.351, 10.096], [7.29, 5.0, 13.587], [1.844, 6.702, 10.155], [1.752, 10.035, 10.555], [0.424, 6.573, 13.489], [9.175, 4.836, 8.975], [6.327, 1.685, 5.578], [5.993, 0.391, 6.506], [6.937, 10.355, 10.028], [3.241, 7.558, 12.527], [0.166, 2.249, 6.211], [3.303, 5.57, 6.654], [0.055, 6.139, 15.019], [5.41, 5.811, 8.044], [2.508, 6.942, 7.07], [1.89, 7.284, 13.389], [4.319, 0.15, 13.066], [7.598, 8.98, 9.638], [2.224, 7.022, 8.663], [3.272, 8.268, 6.578], [9.987, 6.098, 8.308], [8.67, 9.215, 6.869], [1.891, 0.118, 6.037], [8.319, 8.34, 11.007], [4.352, 3.371, 7.915], [3.903, 8.986, 12.962], [10.084, 5.055, 5.906], [0.534, 0.724, 6.741], [9.869, 4.303, 10.37], [1.067, 7.062, 6.359], [3.161, 1.268, 12.618], [8.296, 3.884, 14.114], [8.748, 9.251, 8.49], [8.274, 3.358, 5.497], [9.363, 3.619, 7.936], [5.638, 2.512, 8.503], [5.481, 0.482, 12.001], [6.578, 1.122, 10.998], [6.019, 4.324, 12.787], [0.742, 4.462, 11.229], [4.597, 10.316, 5.938], [0.81, 0.624, 8.37], [6.348, 6.304, 9.244], [2.882, 2.408, 11.459], [4.875, 5.013, 11.874], [2.168, 0.381, 9.26], [7.698, 5.417, 9.239], [9.809, 7.717, 13.08], [1.965, 5.082, 10.379], [0.239, 7.901, 18.755], [9.055, 3.852, 18.83], [7.279, 8.978, 20.834], [2.02, 0.946, 24.07], [1.965, 10.126, 20.357], [0.251, 6.331, 20.402], [3.769, 7.345, 24.502], [3.769, 10.152, 24.443], [7.268, 10.154, 24.45], [7.271, 2.095, 24.501], [3.77, 4.902, 24.448], [7.284, 1.072, 20.631], [7.255, 3.857, 20.802], [6.109, 9.56, 18.615], [9.01, 4.949, 22.494], [9.09, 6.522, 18.437], [9.019, 7.67, 22.687], [9.019, 0.948, 24.073], [5.518, 10.197, 22.489], [3.953, 2.611, 17.028], [7.309, 6.371, 20.374], [5.669, 10.289, 20.402], [0.252, 8.955, 20.756], [2.02, 6.196, 24.075], [5.516, 6.85, 18.73], [8.984, 9.156, 18.844], [9.009, 10.197, 22.488], [4.152, 5.992, 16.539], [7.268, 4.904, 24.456], [5.519, 4.948, 22.494], [5.521, 0.947, 24.074], [3.562, 6.302, 20.056], [5.485, 5.388, 20.292], [2.114, 8.787, 18.882], [3.77, 2.093, 24.5], [0.27, 3.533, 22.975], [0.305, 2.405, 19.27], [1.91, 5.23, 20.39], [2.017, 4.944, 22.492], [5.554, 4.04, 18.794], [3.772, 8.782, 22.972], [2.021, 2.418, 22.683], [5.52, 7.67, 22.689], [2.017, 10.193, 22.487], [3.559, 7.239, 18.013], [8.988, 5.242, 20.308], [0.268, 10.152, 24.44], [0.271, 7.345, 24.5], [2.276, 1.315, 19.229], [9.018, 1.331, 18.898], [0.27, 8.782, 22.971], [0.269, 0.926, 20.642], [7.27, 3.538, 22.977], [8.995, 10.394, 20.416], [7.271, 7.346, 24.503], [3.77, 3.533, 22.974], [7.236, 8.132, 16.695], [7.282, 2.511, 19.166], [0.272, 2.093, 24.5], [9.018, 6.199, 24.078], [5.522, 2.42, 22.689], [1.567, 6.386, 18.046], [7.301, 7.874, 18.823], [5.521, 6.198, 24.078], [9.02, 2.421, 22.686], [0.269, 4.903, 24.446], [3.835, 9.438, 20.844], [3.653, 2.792, 18.988], [3.746, 3.828, 20.809], [2.02, 7.667, 22.685], [0.235, 3.766, 20.861], [7.269, 8.787, 22.975], [5.092, 1.433, 19.36], [0.105, 8.757, 16.912], [8.999, 7.495, 15.797], [1.834, 3.908, 18.838], [10.448, 9.14, 10.706], [4.794, 0.235, 14.59], [9.515, 2.265, 13.088], [0.213, 4.749, 17.034], [3.853, 3.742, 11.609], [5.465, 7.776, 15.097], [5.564, 4.158, 16.407], [4.243, 6.261, 12.831], [7.899, 1.618, 11.713], [6.642, 5.727, 14.893], [0.263, 2.43, 17.21], [0.398, 7.003, 10.716], [5.019, 0.429, 16.919], [6.839, 2.12, 17.228], [9.536, 0.346, 16.682]]}, "structure_after_r2SCAN": {"cell_angstrom": [10.5, 10.5, 30.0], "elements": "O Si O O O O O O O O O O O Si Si Si O O Si Si O O O O Si Si O Si Si O Si O Si O O O O Si O Si Si O O O Si O O O O O Si O O O O O O O Si O Si O Si O O Si Si Si Si O O O Hf O O Hf Hf O O O O O O O O O O O O Hf O O O Hf O Hf O O O O O O Hf O Hf O O Hf Hf Hf O O Hf O O O Hf Hf O O O O Hf O Hf Hf O Hf O Hf O Hf O O Hf Hf O O O Hf O O O Hf O O Hg O Hg O La La O La La O O O O O La O La", "tags": "0110011100010000110011011111000110010011100000101001011000011110001100111112112222211121222111121121222111221121222211221121212211222112221112121111111111111111111", "positions_angstrom": [[9.02, 7.674, 6.378], [8.208, 7.838, 12.529], [3.064, 7.628, 10.911], [6.569, 7.898, 8.988], [5.704, 0.952, 8.03], [7.219, 8.684, 13.398], [7.852, 6.267, 12.365], [2.818, 1.761, 9.97], [7.184, 9.766, 6.441], [5.627, 4.313, 5.812], [6.888, 3.154, 7.697], [1.307, 3.064, 11.712], [9.786, 10.264, 6.338], [10.114, 6.482, 6.716], [3.222, 9.884, 6.659], [6.782, 3.162, 6.069], [9.594, 1.069, 14.628], [4.347, 9.32, 16.856], [4.653, 4.762, 7.078], [9.652, 3.538, 6.353], [5.489, 5.847, 10.573], [0.394, 5.267, 12.678], [3.261, 10.345, 8.211], [5.904, 2.39, 10.084], [7.271, 5.245, 13.512], [1.871, 6.811, 10.177], [1.767, 10.016, 10.542], [0.414, 6.74, 13.42], [9.175, 4.836, 8.975], [6.327, 1.685, 5.578], [5.993, 0.391, 6.506], [6.9, 10.38, 9.968], [3.258, 7.667, 12.491], [0.166, 2.249, 6.211], [3.303, 5.57, 6.654], [0.1, 6.413, 14.976], [5.41, 5.811, 8.044], [2.508, 6.942, 7.07], [1.87, 7.45, 13.296], [4.324, 0.248, 13.034], [7.579, 9.013, 9.604], [2.224, 7.022, 8.663], [3.272, 8.268, 6.578], [9.987, 6.098, 8.308], [8.67, 9.215, 6.869], [1.891, 0.118, 6.037], [8.366, 8.457, 10.951], [4.352, 3.371, 7.915], [3.914, 9.089, 12.968], [10.084, 5.055, 5.906], [0.534, 0.724, 6.741], [9.892, 4.355, 10.374], [1.067, 7.062, 6.359], [3.133, 1.337, 12.62], [8.302, 4.146, 14.014], [8.748, 9.251, 8.49], [8.274, 3.358, 5.497], [9.363, 3.619, 7.936], [5.638, 2.512, 8.503], [5.42, 0.53, 11.898], [6.568, 1.138, 10.954], [5.998, 4.472, 12.809], [0.755, 4.568, 11.247], [4.597, 10.316, 5.938], [0.81, 0.624, 8.37], [6.348, 6.304, 9.244], [2.859, 2.467, 11.452], [4.837, 5.083, 11.867], [2.168, 0.381, 9.26], [7.698, 5.417, 9.239], [9.778, 7.874, 13.036], [1.995, 5.196, 10.444], [0.42, 8.427, 18.811], [9.273, 4.426, 18.766], [7.494, 9.598, 20.757], [2.216, 1.599, 24.001], [2.159, 10.728, 20.307], [0.418, 6.942, 20.42], [3.966, 7.998, 24.432], [3.965, 10.805, 24.373], [7.464, 10.807, 24.381], [7.467, 2.748, 24.431], [3.966, 5.556, 24.378], [7.486, 1.69, 20.546], [7.458, 4.47, 20.721], [6.373, 10.186, 18.531], [9.206, 5.602, 22.425], [9.267, 7.092, 18.439], [9.215, 8.324, 22.617], [9.215, 1.602, 24.003], [5.714, 10.85, 22.42], [4.11, 3.121, 16.972], [7.493, 6.984, 20.332], [5.875, 10.891, 20.325], [0.43, 9.567, 20.702], [2.216, 6.85, 24.005], [5.695, 7.467, 18.708], [9.218, 9.739, 18.738], [9.205, 10.851, 22.419], [4.25, 6.604, 16.543], [7.464, 5.558, 24.386], [5.715, 5.602, 22.424], [5.717, 1.601, 24.005], [3.77, 6.947, 20.088], [5.665, 6.0, 20.256], [2.259, 9.396, 18.825], [3.966, 2.746, 24.431], [0.467, 4.187, 22.905], [0.508, 2.998, 19.248], [2.107, 5.851, 20.292], [2.214, 5.598, 22.423], [5.716, 4.64, 18.756], [3.968, 9.436, 22.902], [2.217, 3.071, 22.614], [5.716, 8.323, 22.62], [2.213, 10.847, 22.418], [3.745, 7.857, 18.038], [9.165, 5.839, 20.254], [0.464, 10.806, 24.371], [0.467, 7.998, 24.431], [2.474, 1.904, 19.223], [9.228, 1.905, 18.8], [0.466, 9.435, 22.901], [0.444, 1.524, 20.596], [7.466, 4.192, 22.908], [9.176, 10.991, 20.333], [7.467, 8.0, 24.434], [3.967, 4.187, 22.905], [7.36, 8.511, 16.642], [7.505, 3.117, 19.083], [0.468, 2.747, 24.43], [9.215, 6.852, 24.008], [5.718, 3.074, 22.619], [1.793, 6.903, 18.213], [7.496, 8.442, 18.758], [5.717, 6.851, 24.009], [9.216, 3.075, 22.617], [0.465, 5.556, 24.376], [4.036, 10.046, 20.761], [3.857, 3.366, 18.944], [3.939, 4.451, 20.741], [2.216, 8.321, 22.616], [0.436, 4.385, 20.79], [7.466, 9.44, 22.905], [5.277, 2.001, 19.287], [0.381, 9.094, 16.839], [9.214, 8.038, 15.783], [2.055, 4.457, 18.79], [10.405, 9.282, 10.748], [4.9, 0.379, 14.516], [9.435, 2.451, 13.038], [0.475, 5.272, 17.003], [3.863, 3.773, 11.599], [5.558, 8.262, 15.097], [5.674, 4.719, 16.391], [4.181, 6.325, 12.789], [7.897, 1.61, 11.662], [6.693, 6.102, 14.758], [0.559, 2.976, 17.163], [0.428, 7.136, 10.718], [5.292, 0.998, 16.835], [6.991, 2.772, 17.164], [10.056, 0.796, 16.707]]}, "run_times": ["melt and quench of 2 cells with the learned potential PET-MAD, 64 runs (163 atoms): 2,840 to 6,545 s each on 4 vCPUs (AMD EPYC, Intel Xeon).", "r²SCAN relaxation, 112 runs (163 atoms): 130 to 1,193 s each on 16 vCPUs (AMD EPYC, Intel Xeon).", "HSE06 single point, 4 runs (163 atoms): 837 to 1,008 s each on 16 vCPUs (Intel Xeon)."]}